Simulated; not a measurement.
{"formula": "Sr3O2I2", "space_group": "C2/m", "property": "refractive index and optical absorption", "method": {"name": "r²SCAN+rVV10 by independent particles, moved to HSE06's gap, without excitons, local fields, phonons or spin–orbit coupling", "program": "dft", "known_error": "In our tests on 54 crystals with direct gaps over 1.2 eV, it missed the refractive index measured below the gap by 3% on average, while Abbe numbers were about a quarter too high, and absorption near the edge was often only half the measured."}, "notes": ["If p, d or f levels of I form a band edge, spin–orbit coupling mixes them, which can shrink the spread between polarisations.", "The remaining notes are on the crystal's structure and ground state.", "The gap in r²SCAN+rVV10 is typically 20 to 30% too narrow, by our tests."], "values": {"refractive_index_at_long_wavelengths": 1.91, "electronic_permittivity": 3.63, "refractive_index_at_589_nm": 1.95, "refractive_index_at_589_nm_by_polarisation": {"perpendicular to the bc plane": 1.91, "along b": 1.96, "along c": 1.99}, "birefringence_at_long_wavelengths": 0.074, "birefringence_at_589_nm": 0.084, "abbe_number": 28, "onset_of_direct_absorption_at_1_per_μm_eV": 4.23, "onset_above_band_gap_eV": 0.12, "onset_of_direct_absorption_at_10_per_μm_eV": 5.48, "direct_absorption_at_589_nm_per_μm": 0, "efficiency_of_an_ideal_solar_cell_0.5_μm_thick_by_direct_absorption_percent": 0.0}, "structure": {"cell": {"a": 13.587, "b": 4.154, "c": 8.41, "beta": 124.62}, "sites": [["Sr", "2a", 0, 0, 0], ["Sr", "4i", 0.1991, 0, 0.7935], ["O", "4i", 0.1949, 0, 0.0732], ["I", "4i", 0.4224, 0, 0.6408]], "relaxed_in": "r²SCAN+rVV10", "starting_structure": "a calculated one from the Alexandria database"}, "ground_state": {"method": "r²SCAN+rVV10", "program": "dft", "energy_above_hull_meV_per_atom": 48, "magnetic_order": "none"}, "notes_on_the_results": {"notes": ["Every transition is moved up by 0.83 eV, which makes the least direct gap 4.13 eV, as in HSE06. The band gap in HSE06 is 4.11 eV, and without phonons nothing is absorbed between the two.", "The transition across r²SCAN+rVV10's least direct gap, at Γ, is allowed: its Kane energy 2|p|²/m is 1.01 eV, as a mean over polarisations.", "Some polarisation reaches 1 per μm at 4.14 eV, and at 4.57 eV all of them do, a spread of 0.43 eV. The first polarisation lies at 23° from c and the last nearly perpendicular to the bc plane, 71° apart.", "Up to 11 eV, the mean ε₂, smoothed by 0.1 eV, has a peak of 6.8 at 8.0 eV.", "The onsets share the error of HSE06's gap. In our tests on crystals other than halides to which it gave 4 to 6 eV, HSE06 missed 14 measured band gaps by 0.4 eV on average, nearly always too narrow, and 28 edges of absorption by as much, either way."]}, "run_times": {"this_property": ["HSE06 single point with band energies (7 atoms, 36 k-points, bands at 3 k-points): 5 s on 16 vCPUs (AMD EPYC).", "r²SCAN+rVV10 single point with independent-particle optics (7 atoms, 96 k-points, 48-point k-mesh for the optics, 89 bands, k·p interpolation between the k-points): 30 s on 4 vCPUs (AMD EPYC).", "r²SCAN+rVV10 single point with independent-particle optics (7 atoms, 96 k-points, 1 k-point for the optics, 31 empty bands): 13 s on 4 vCPUs (AMD EPYC).", "Together these used 4.2 vCPU-minutes."]}}